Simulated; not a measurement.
{"formula": "Co2B", "space_group": "I4/mcm", "property": "dilute substitutional solute", "of": {"solute": "Pd"}, "method": {"name": "r²SCAN supercell, relaxed in a fixed cell and corrected for its strain", "program": "dft", "known_error": "In pure non-magnetic metals, plain r²SCAN missed 22 measured heats of solution by 0.13 eV on average and up to 0.5, 32 changes of volume by 0.6 Å³ and up to 3.8, with transition metals' the worst, and 18 bindings with a vacancy by 0.07 eV and up to 0.2, and all three heats at saturation were 0.3 to 0.7 eV too high; no compound was checked; no magnet was checked in this functional."}, "notes": ["One atom of Pd took the place of one of Co or B in a ferromagnetic supercell of 96 atoms that repeats every 9.8 Å, and the atoms were relaxed in the fixed cell. Each of two unlike sites was calculated.", "No site between the atoms was calculated. Each relaxation kept its starting symmetry, so a lower form with less would have been missed. Zero-point motion and the entropy of vibrations are left out.", "The remaining notes are on the crystal's structure and ground state.", "r²SCAN puts the magnetic metals Cr, Fe and Co too low in energy beside many of their compounds, so one that has been made can seem unstable, most of all where that element is among its competing phases.", "r²SCAN can give a metal moments that are too large, or that the real one lacks, and can choose the wrong order."], "structure": {"cell": {"a": 4.92, "c": 4.26}, "sites": [["Co", "8h", 0.1689, 0.6689, 0], ["B", "4a", 0, 0, 0.25]], "relaxed_in": "r²SCAN", "starting_structure": "a measured one from the Crystallography Open Database"}, "values": {"replaces": "Co", "heat_of_solution_from_its_element_eV": 0.99, "chemical_potential_of_the_replaced_atom_for_that_heat_from_its_element_eV": 0.0, "heat_of_solution_at_saturation_eV": 1.15, "change_of_volume_Å3_per_solute_atom": 5.3, "solute_moment_μB": 0.2}, "ground_state": {"method": "r²SCAN", "program": "dft", "energy_above_hull_meV_per_atom": 9, "magnetic_order": "ferromagnetic"}, "notes_on_the_results": {"notes": ["Its heat of solution on Co is 0.99 eV, counted from fcc Pd (space group Fm-3m, ferromagnetic in r²SCAN, unlike the real metal; the moments lower it by about 10 meV per atom). That is for the growth of the host that favours the solute most, with a chemical potential, counted from the element at 0 K, of 0.00 eV for Co, in equilibrium with solid CoB from the Materials Project. It would be 4.10 eV on B, in the growth that favours each. At saturation the heat on Co is 1.15 eV, with chemical potentials, counted from the elements at 0 K, of −0.16 eV for Pd and 0.00 eV for Co, in equilibrium with solid CoB from the Materials Project and solid Pd₄B from Alexandria. The higher that is, the less dissolves.", "Relaxing moves the nearest atoms: 4 B by 0.09 Å outwards on average; 3 Co by 0.08 Å outwards on average. By the cell's stress and the host's bulk modulus, each atom of Pd would swell the crystal by 5.3 Å³, or 62% of a mean atom's volume. For the fixed cell's strain, 0.02 eV has been taken off its energy there. For so large a misfit, larger cells changed the heats by up to 0.2 eV in our tests. The Pd has a moment of 0.17 μB, along the host's. It changes the crystal's net moment by −1.21 μB."]}, "run_times": {"this_property": ["Choice of a supercell: 2 s on 16 vCPUs (Intel Xeon).", "r²SCAN single point, 8 runs (spin-polarised): from 36 s (6 atoms, 3,200 k-points) to 8.2 min (96 atoms, 200 k-points) on 16 vCPUs (AMD EPYC), summing to 17 min.", "r²SCAN single point (96 atoms, 200 k-points, spin-polarised): 9.9 min on 32 vCPUs (AMD EPYC).", "r²SCAN relaxation in a fixed cell, 4 runs (96 atoms, 16 k-points, spin-polarised): from 98 s (4 steps) to 2.7 min (5 steps) on 16 vCPUs (AMD EPYC), summing to 8.8 min.", "Together these used 12 vCPU-hours.", "Its runs, timed or not, include those on the perfect crystal, but not any shared ones behind its elements' energies and its competing phases."]}}